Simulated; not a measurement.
{"formula": "Cr4Si2O7Br2", "space_group": "Pc", "property": "magnetic ground state among collinear orders", "method": {"name": "r²SCAN+U (U = 1 eV on Cr)", "program": "dft", "known_error": "On oxides and halides with a U in our tests, it told rightly whether a magnet has a net moment or is an antiferromagnet in 158 of 184, missed measured ordered moments by 0.3 μB on average, and gave an order to 10 of 11 that really have none. Its competing phases and elements may have used any of our builds. Put on one zero, their energies agreed within 0.13 meV per atom in nine of ten, but about one magnetic run in fifty ended in another state."}, "notes": ["The moments are spins alone, and a site's is that within a sphere whose radius is about 0.4 of its atom's shortest bond.", "A label such as Cr1 counts that element's sites, in the structure's order.", "In our tests on oxides, the gap in r²SCAN with a U missed measured ones by 0.5 eV on average, and was about as often too wide as too narrow."], "caution": "Some of these results are doubtful; see the notes after them.", "structure": {"cell": {"a": 6.471, "b": 12.863, "c": 10.512, "beta": 91.93}, "sites": [["Cr", "2a", 0, 0.038, 0], ["Cr", "2a", 0.0053, 0.2853, 0.4972], ["Cr", "2a", 0.3202, 0.1008, 0.3206], ["Cr", "2a", 0.3397, 0.36, 0.3004], ["Cr", "2a", 0.3888, 0.1308, 0.8195], ["Cr", "2a", 0.401, 0.3714, 0.8031], ["Cr", "2a", 0.7312, 0.2281, 0.9949], ["Cr", "2a", 0.7379, 0.4572, 0.6036], ["Si", "2a", 0.2405, 0.2584, 0.0662], ["Si", "2a", 0.2481, 0.4959, 0.5455], ["Si", "2a", 0.5098, 0.0052, 0.5597], ["Si", "2a", 0.5094, 0.2439, 0.5538], ["O", "2a", 0.0339, 0.195, 0.0258], ["O", "2a", 0.0393, 0.4307, 0.5662], ["O", "2a", 0.2137, 0.3834, 0.0974], ["O", "2a", 0.3117, 0.0243, 0.9587], ["O", "2a", 0.3121, 0.2777, 0.461], ["O", "2a", 0.3214, 0.4975, 0.3989], ["O", "2a", 0.3371, 0.2205, 0.2029], ["O", "2a", 0.4102, 0.2521, 0.952], ["O", "2a", 0.4319, 0.4529, 0.6413], ["O", "2a", 0.4507, -0.0053, 0.2069], ["O", "2a", 0.4519, 0.2437, 0.7016], ["O", "2a", 0.5534, 0.1234, 0.512], ["O", "2a", 0.6984, 0.0714, 0.0261], ["O", "2a", 0.7079, 0.3143, 0.5257], ["Br", "2a", 0.7498, 0.3641, 0.2106], ["Br", "2a", 0.8296, 0.387, 0.8672], ["Br", "2a", 0.9297, 0.126, 0.3514], ["Br", "2a", 0.9935, 0.1219, 0.6949]], "relaxed_in": "r²SCAN+U (U = 1 eV on Cr)", "starting_structure": "a calculated one from the Materials Project"}, "values": {"magnetic_order": "antiferromagnetic", "kind_of_order_is_decided_in_this_method": true, "net_moment_μB_per_formula_unit": 0.0, "site_moments_μB": {"Cr1": [3.11, -3.11], "Cr2": [3.03, -3.03], "Cr3": [3.06, -3.06], "Cr4": [3.08, -3.08], "Cr5": [2.99, -2.99], "Cr6": [3.05, -3.05], "Cr7": [3.07, -3.07], "Cr8": [3.08, -3.08], "Br3": [0.03, -0.03]}, "list_of_orders": [{"order": "spins opposed in all of the Cr1–Cr7 pairs at 3.00 Å, none of the Cr5–Cr6 pairs at 3.12 Å, all of the Cr3–Cr4 pairs at 3.32 Å, none of the Cr4–Cr6 pairs at 3.48 Å and none of the Cr7–Cr8 pairs at 5.05 Å", "energy_meV_per_magnetic_atom": -37}, {"order": "the ground state's order (spins opposed in all of the Cr1–Cr7 pairs at 3.00 Å, all of the Cr5–Cr6 pairs at 3.12 Å, none of the Cr3–Cr4 pairs at 3.32 Å, none of the Cr4–Cr6 pairs at 3.48 Å and all of the Cr7–Cr8 pairs at 5.05 Å)", "energy_meV_per_magnetic_atom": -37}, {"order": "spins opposed in all of the Cr1–Cr7 pairs at 3.00 Å, all of the Cr5–Cr6 pairs at 3.12 Å, all of the Cr3–Cr4 pairs at 3.32 Å, none of the Cr4–Cr6 pairs at 3.48 Å and all of the Cr7–Cr8 pairs at 5.05 Å", "energy_meV_per_magnetic_atom": -37}, {"order": "parallel spins", "energy_meV_per_magnetic_atom": 0}]}, "ground_state": {"method": "r²SCAN+U", "program": "dft", "energy_above_hull_meV_per_atom": 55}, "notes_on_the_results": {"notes": ["By their coarse meshes of k-points, the list's energies can be several meV off.", "The lowest calculated mixture of competing phases rests on the fitted energy of Cr, with which that metal's compounds are usually off by 0.1 eV for each of its atoms, and seldom by over 0.3. Alloys and other metal-rich compounds of Cr are left out in r²SCAN+U, and one of them might lower the mixture.", "Spins are opposed in all of the Cr1–Cr7 pairs at 3.00 Å and in all of the Cr3–Cr5 pairs at 3.01 Å.", "This is the lowest state found from 70 collinear starts. The list's distances and energies, per Cr, are from rougher runs with fewer k-points, on one structure close to the final one. With the two compared states relaxed and with the full k-points, this state lies 32 meV per Cr below parallel spins. The order that is lowest in the list ends 0.7 meV per Cr above this one. The list leaves out further states, from −37 up.", "The electrons with a U may settle in several states, and this is the lowest that a search found in this cell."]}}